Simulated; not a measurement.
{"formula": "CrTi3Sn2(PO4)6", "space_group": "R3", "property": "electric field gradients and quadrupole couplings", "method": {"name": "r²SCAN+U (U = 1 eV on Cr and 1.4 eV on Ti)", "program": "dft", "known_error": "In our tests on 74 crystals, none a known magnet or with a U, 83 quadrupole couplings lay typically 10% from the measured ones, but small ones can be far off, and in four salts with nearly degenerate d orbitals Fe's Mössbauer splittings were mostly 1.6 to 3 times too large."}, "notes": ["The gradients are for atoms at rest. Vzz is the tensor's principal value of largest size. A coupling is the size of eQVzz/h, for the isotope's tabulated quadrupole moment Q (Stone, IAEA, INDC(NDS)-0833, 2021). A site's number counts its element's sites in the structure's order.", "Spin–orbit coupling is left out, which can move the gradients at and beside Sn. In our tests it moved some heavy elements' by next to nothing, and Bi's in Bi₂Se₃ by over half.", "The gradients are those of the magnetic state, whose order, uneven filling of the orbitals or slight distortion can give a site a gradient or an asymmetry that the structure's symmetry forbids. Where it makes a site's atoms differ, the largest is given. An NQR line leaves out the hyperfine field of that order, which would split it.", "The remaining notes are on the crystal's structure and ground state.", "In our tests on oxides, the gap in r²SCAN with a U missed measured ones by 0.5 eV on average, and was about as often too wide as too narrow.", "r²SCAN+U can choose the wrong magnetic order, or give one to a crystal that really has none."], "caution": "Some of these results are doubtful; see the notes after them.", "structure": {"cell": {"a": 8.419, "c": 22.997}, "sites": [["Cr", "3a", 0, 0, 0.006], ["Ti", "3a", 0, 0, 0.2047], ["Ti", "3a", 0, 0, 0.5061], ["Ti", "3a", 0, 0, 0.7056], ["Sn", "3a", 0, 0, 0.3692], ["Sn", "3a", 0, 0, 0.8726], ["P", "9b", 0.0003, 0.7096, 0.6035], ["P", "9b", 0.0073, 0.2851, 0.101], ["O", "9b", 0.0249, 0.8243, 0.5479], ["O", "9b", 0.0773, 0.2207, 0.05], ["O", "9b", 0.0603, 0.2181, 0.7571], ["O", "9b", -0.0153, 0.8075, 0.2569], ["O", "9b", 0.1654, 0.7222, 0.3227], ["O", "9b", 0.1455, 0.4777, 0.8249], ["O", "9b", 0.1579, 0.4914, 0.1097], ["O", "9b", 0.1921, 0.7262, 0.6117]], "relaxed_in": "r²SCAN+U (U = 1 eV on Cr and 1.4 eV on Ti)", "starting_structure": "a calculated one from the Materials Project"}, "values": {"sites": {"Cr": {"Vzz_1e21_V_per_m2": 0.064, "asymmetry": 0.0, "isotope": "53Cr", "quadrupole_coupling_size_MHz": 0.232, "highest_NQR_line_MHz": 0.116}, "Ti1": {"Vzz_1e21_V_per_m2": -0.45, "asymmetry": 0.0, "Vzz_axis": "along c", "isotope": "49Ti", "quadrupole_coupling_size_MHz": 2.7, "highest_NQR_line_MHz": 0.578}, "Ti2": {"Vzz_1e21_V_per_m2": -1.48, "asymmetry": 0.0, "Vzz_axis": "along c", "isotope": "49Ti", "quadrupole_coupling_size_MHz": 8.84, "highest_NQR_line_MHz": 1.89}, "Ti3": {"Vzz_1e21_V_per_m2": -8.97, "asymmetry": 0.0, "Vzz_axis": "along c", "isotope": "49Ti", "quadrupole_coupling_size_MHz": 53.6, "highest_NQR_line_MHz": 11.5}, "Sn1": {"Vzz_1e21_V_per_m2": -20.8, "asymmetry": 0.0}, "Sn2": {"Vzz_1e21_V_per_m2": -21.7, "asymmetry": 0.0}, "P1": {"Vzz_1e21_V_per_m2": -2.68, "asymmetry": 0.53}, "P2": {"Vzz_1e21_V_per_m2": 2.49, "asymmetry": 0.84}, "O1": {"Vzz_1e21_V_per_m2": 9.35, "asymmetry": 0.06, "isotope": "17O", "quadrupole_coupling_size_MHz": 5.79, "highest_NQR_line_MHz": 1.73}, "O2": {"Vzz_1e21_V_per_m2": 9.76, "asymmetry": 0.39, "isotope": "17O", "quadrupole_coupling_size_MHz": 6.04, "highest_NQR_line_MHz": 1.76}, "O3": {"Vzz_1e21_V_per_m2": 9.16, "asymmetry": 0.11, "isotope": "17O", "quadrupole_coupling_size_MHz": 5.67, "highest_NQR_line_MHz": 1.7}, "O4": {"Vzz_1e21_V_per_m2": 9.45, "asymmetry": 0.19, "isotope": "17O", "quadrupole_coupling_size_MHz": 5.85, "highest_NQR_line_MHz": 1.74}, "O5": {"Vzz_1e21_V_per_m2": 9.11, "asymmetry": 0.11, "isotope": "17O", "quadrupole_coupling_size_MHz": 5.64, "highest_NQR_line_MHz": 1.69}, "O6": {"Vzz_1e21_V_per_m2": 9.64, "asymmetry": 0.16, "isotope": "17O", "quadrupole_coupling_size_MHz": 5.97, "highest_NQR_line_MHz": 1.78}, "O7": {"Vzz_1e21_V_per_m2": 9.1, "asymmetry": 0.79, "isotope": "17O", "quadrupole_coupling_size_MHz": 5.64, "highest_NQR_line_MHz": 1.54}, "O8": {"Vzz_1e21_V_per_m2": 9.25, "asymmetry": 0.81, "isotope": "17O", "quadrupole_coupling_size_MHz": 5.73, "highest_NQR_line_MHz": 1.56}}}, "ground_state": {"method": "r²SCAN+U", "program": "dft", "energy_above_hull_meV_per_atom": 7, "magnetic_order": "ferromagnetic", "kind_of_order_is_decided_in_this_method": false}, "notes_on_the_results": {"notes": ["Where the asymmetry is near 1, Vzz's sign and axis say little.", "The remaining notes are on the crystal's structure and ground state.", "The crystal's relaxation moved far from the starting structure.", "Started from a learned potential's guess instead, DFT relaxes the crystal into another form, with space group R3 and 13.20 Å³ per atom, which is 5 meV per atom lower.", "Another structure of this formula, one from the Materials Project in space group R3 too but with its atoms arranged differently, lies 5 meV per atom below the crystal.", "The magnetic order is undecided, since the lowest states are too close to rank with confidence.", "The electrons with a U may settle in several states, and this is the lowest that a search found in this cell."]}, "run_times": {"this_property": ["r²SCAN+U single point with electric field gradients (36 atoms, 98 k-points, spin-polarised): 33 s on 16 vCPUs (AMD EPYC)."]}}